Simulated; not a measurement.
{"formula": "RbEuGeS4", "space_group": "P2_1", "property": "magnetic ground state among collinear orders", "method": {"name": "r²SCAN+rVV10", "program": "dft", "known_error": "On compounds whose moments are Eu's in our tests, it told rightly whether a magnet has a net moment or is an antiferromagnet in 40 of 65, gave a net moment to 25 of the 51 antiferromagnets, and gave moments to all 6 that have no magnetic order. Its competing phases and elements may have used any of our builds. Put on one zero, their energies agreed within 0.13 meV per atom in nine of ten, but about one magnetic run in fifty ended in another state."}, "notes": ["The moments are spins alone, and a site's is that within a sphere whose radius is about 0.4 of its atom's shortest bond.", "A label such as S1 counts that element's sites, in the structure's order.", "The polarisation is averaged over about 0.1 eV.", "r²SCAN can make the volume of a compound of divalent Eu 5% too small. It also binds trivalent Eu too weakly, by about 0.6 eV for each Eu atom beyond its usual error, in our test against measurement."], "caution": "Some of these results are doubtful; see the notes after them.", "structure": {"cell": {"a": 6.6, "b": 6.714, "c": 8.886, "beta": 108.33}, "sites": [["Rb", "2a", 0.2349, 0, 0.4366], ["Eu", "2a", 0.2644, 0.0312, 0.9444], ["Ge", "2a", 0.2858, 0.4859, 0.1773], ["S", "2a", 0.0732, 0.4299, 0.9332], ["S", "2a", 0.0922, 0.4854, 0.3369], ["S", "2a", 0.4694, 0.748, 0.7797], ["S", "2a", 0.4821, 0.7583, 0.2024]], "relaxed_in": "r²SCAN+rVV10", "starting_structure": "a calculated one from the Materials Project"}, "values": {"magnetic_order": "ferromagnetic", "kind_of_order_is_decided_in_this_method": false, "net_moment_μB_per_formula_unit": 6.0, "magnetisation_T": 0.37, "site_moments_μB": {"Eu": 6.34, "S1": -0.08, "S2": -0.05, "S3": -0.08, "S4": -0.08}, "spin_polarisation_at_fermi_level_percent": 96, "whole_band_gap_of_the_insulating_spin_eV": 3.15, "list_of_orders": [{"order": "parallel spins", "energy_meV_per_magnetic_atom": 0}, {"order": "spins opposed in none of the Eu–Eu pairs at 4.47 Å, none at 5.16 Å, none at 6.60 Å and all at 8.28 Å", "energy_meV_per_magnetic_atom": 0.5}, {"order": "spins opposed in half of the Eu–Eu pairs at 4.47 Å, half at 5.16 Å, none at 6.60 Å and half at 8.28 Å", "energy_meV_per_magnetic_atom": 3.7}, {"order": "spins opposed in none of the Eu–Eu pairs at 4.47 Å, all at 5.16 Å, all at 6.60 Å and none at 8.28 Å", "energy_meV_per_magnetic_atom": 5.2}, {"order": "spins opposed in all of the Eu–Eu pairs at 4.47 Å, none at 5.16 Å, all at 6.60 Å and none at 8.28 Å", "energy_meV_per_magnetic_atom": 7.7}]}, "ground_state": {"method": "r²SCAN+rVV10", "program": "dft", "energy_above_hull_meV_per_atom": 15}, "notes_on_the_results": {"notes": ["By their coarse meshes of k-points, the list's energies can be several meV off.", "Its Eu has a moment of about 6 μB, which marks it as trivalent, or nearly so. The real trivalent ion has no moment in its ground state, since its orbital moment, which is left out here, cancels its spin. r²SCAN+rVV10 also puts its one empty majority-spin 4f level at or just above the Fermi level, which closes any real gap or makes it far too narrow.", "The magnetic order is undecided, since the lowest states are too close to rank with confidence. One of them has opposed spins and no net moment, and the values are for another.", "This is the lowest state found from ten collinear starts. The list's distances and energies, per Eu, are from rougher runs with fewer k-points, on the structure relaxed from parallel spins. With the full k-points, and relaxed only where that promised a gain, the best other state lies 0.5 meV per Eu higher. The list leaves out further states, from +5.4 up.", "It is a half-metal, with its gap in the minority spin. r²SCAN puts europium's filled 4f states too high, which often closes a gap, and then makes its magnetic order and spin polarisation unreliable. In that functional the crystal's electrons nearly fill whole bands, so the real one may well be a semiconductor.", "r²SCAN+rVV10 can choose the wrong magnetic order in a metal."]}}